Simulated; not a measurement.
{"formula": "Sc12AgAl3", "space_group": "P4/mmm", "property": "magnetic moments under pressure", "method": {"name": "r²SCAN, from cells of slightly less and more volume with the shape and atoms relaxed, at 0 K", "program": "dft", "known_error": "In our tests of r²SCAN on three strongly magnetic metals, the net moment's fall with pressure was within 12% of the measured one in two of them, but three times too small in YFe₂, and in 29 crystals whose d ln m/d ln V was 1 or more, another meta-GGA found no magnetic order in half, and typically differed by a factor of two in the rest."}, "notes": ["The remaining notes are on the crystal's structure and ground state.", "r²SCAN can give a metal moments that are too large, or that the real one lacks, and can choose the wrong order."], "values": {"log_moment_slope_with_log_volume": 0.62, "hydrostatic_bulk_modulus_GPa": 65.1}, "structure": {"cell": {"a": 4.429, "c": 17.876}, "sites": [["Sc", "1a", 0, 0, 0], ["Sc", "1b", 0, 0, 0.5], ["Sc", "2g", 0, 0, 0.2501], ["Sc", "4i", 0, 0.5, 0.1272], ["Sc", "4i", 0, 0.5, 0.3757], ["Ag", "1c", 0.5, 0.5, 0], ["Al", "1d", 0.5, 0.5, 0.5], ["Al", "2h", 0.5, 0.5, 0.2503]], "relaxed_in": "r²SCAN", "starting_structure": "a calculated one from the Alexandria database"}, "ground_state": {"method": "r²SCAN", "program": "dft", "energy_above_hull_meV_per_atom": 56, "magnetic_order": "ferromagnetic"}, "notes_on_the_results": {"notes": ["With 2% less and more volume (steps of 0.02 in ln V), and the shape and atoms relaxed, in the same magnetic order, the pressure changes by +1.34 and −1.26 GPa, which is a bulk modulus of 65.1 GPa. Each 1% of volume changes a by 0.33% and c by 0.34%.", "The integral of the spin density's size, which is 0.45 μB per atom, changes by −1.32% when squeezed and by +1.17% when stretched, so d ln m/d ln V is 0.62. The net moment changes by −0.071 and +0.060 μB per formula unit."]}, "run_times": {"this_property": ["r²SCAN relaxation in a fixed cell, 7 runs (16 atoms, 256 k-points, spin-polarised): from 31 s (2 steps) to 96 s (4 steps) on 16 vCPUs, summing to 6.4 min."]}}